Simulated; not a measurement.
{"formula": "BaMg9Al2", "space_group": "I4_1/amd", "property": "electric field gradients and quadrupole couplings", "method": {"name": "r²SCAN", "program": "dft", "known_error": "In our tests on 74 crystals, 83 quadrupole couplings of various elements lay typically 10% from the measured ones, and within 25% four times in five, though small ones can be far off."}, "notes": ["The gradients are for atoms at rest. Vzz is the tensor's principal value of largest size. A coupling is the size of eQVzz/h, for the isotope's tabulated quadrupole moment Q (Stone, IAEA, INDC(NDS)-0833, 2021). A site's number counts its element's sites in the structure's order."], "caution": "Some of these results are doubtful; see the notes after them.", "values": {"sites": {"Ba": {"Vzz_1e21_V_per_m2": -2.23, "asymmetry": 0.0, "isotope": "137Ba", "quadrupole_coupling_size_MHz": 12.7, "highest_NQR_line_MHz": 6.35}, "Mg1": {"Vzz_1e21_V_per_m2": 0.02}, "Mg2": {"Vzz_1e21_V_per_m2": -0.52, "asymmetry": 0.31, "isotope": "25Mg", "quadrupole_coupling_size_MHz": 2.48, "highest_NQR_line_MHz": 0.731}, "Al": {"Vzz_1e21_V_per_m2": -1.05, "asymmetry": 0.54, "Vzz_axis": "at right angles to c", "isotope": "27Al", "quadrupole_coupling_size_MHz": 3.72, "highest_NQR_line_MHz": 1.06}}}, "structure": {"origin_choice": 2, "cell": {"a": 12.144, "c": 7.91}, "sites": [["Ba", "4a", 0, 0.75, 0.125], ["Mg", "4b", 0, 0.25, 0.375], ["Mg", "32i", 0.1239, 0.0485, 0.1873], ["Al", "8d", 0, 0, 0.5]], "relaxed_in": "r²SCAN", "starting_structure": "a calculated one from the Alexandria database"}, "ground_state": {"method": "r²SCAN", "program": "dft", "energy_above_hull_meV_per_atom": 4, "magnetic_order": "none"}, "notes_on_the_results": {"notes": ["By Löwdin's projections, Al's p orbital along the axis of Vzz holds 1.29 electrons, and the two across it 1.21 each on average. These counts move charge from anions to cations, so they compare only between sites with like neighbours, and to about 0.03 electron. In our tests an imbalance of under 0.2 electron followed the gradient poorly.", "At Ba, Mg1 and Mg2, a coarser mesh of k-points may change the gradient by up to a quarter, or by 0.04 × 10²¹ V/m² where it is small.", "At Mg1 the asymmetry comes out as 0.00, and 25Mg's coupling and highest NQR line as 0.103 and 0.031 MHz. Only Vzz is given as a value, and it shows only that the gradient is near zero, since in a metal so small a one may be mostly the k-mesh's noise."]}, "run_times": {"this_property": ["r²SCAN single point with electric field gradients, 2 runs (24 atoms): 13 s (160 k-points) and 17 s (320 k-points) on 16 vCPUs (AMD EPYC).", "r²SCAN single point (24 atoms, 160 k-points): 15 s on 16 vCPUs (AMD EPYC).", "Together these used 12 vCPU-minutes."]}}